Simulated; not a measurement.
{"formula": "NaCrSi2O6", "space_group": "C2/c", "property": "lattice thermal conductivity", "of": {"temperature_K": 300}, "method": {"name": "the phonons' Boltzmann equation with three-phonon, four-phonon and isotope scattering but none by spins, and wave-like tunnelling between branches, on forces from r²SCAN+U", "program": "The DFT code, phono3py 4.13 and FourPhonon 1.3, with our own scripts for the force constants", "known_error": "In our test of r²SCAN near 300 K on 44 crystals that are bonded in three dimensions, it lay typically 13% above single crystals' measured values and 50% above polycrystals', and one in ten was off by a factor of 2. None of those was a metal or a magnet, or held hydrogen."}, "notes": ["The conductivity is a mean over directions, for the perfect lattice as it is at 0 K, whether or not that survives to this temperature.", "The force constants were fitted to the forces in 70 randomly displaced supercells, with Born charges found by perturbation theory with PBEsol+U, on the crystal as relaxed in that, with a U of 2.8 eV on Cr.", "The forces are those of the ferromagnetic state that was calculated, at 0 K. Heat that the spins carry is left out, and so is their scattering of phonons. That scattering would lower the lattice's part, above all where the spins are disordered. In our test at 300 K, MnF₂, MnO and MnTe, and NiO and Fe₂O₃ with a U, came out at 0.7 to 1.4 times their measured conductivities, but Cr₂O₃ at 3.4 times.", "The strongest bonds set the cubic forces' share, which says little of a loosely held atom.", "The carriers' medians are weighted by the heat that each mode carries, and that of the free path needn't be the product of the other two. These medians follow whichever modes still carry the heat, so more scattering can raise them.", "Branches are counted from the lowest at each wavevector.", "The phonons' mesh has 350 wavevectors, and a listed mode's share of the heat is that of all its equivalent wavevectors together. The modes nearest Γ also stand for the longer waves that the mesh misses, so their shares, and those of the lowest frequencies, depend on the mesh.", "Tunnelling between branches is in the conductivity, and is left out of the shares of the heat and of the medians.", "An element's sites are numbered in the order in which the structure lists them.", "The heat capacity and the diffusivity too are the vibrations' alone.", "Wavevectors q are in the reciprocal axes of the conventional cell.", "The remaining notes are on the crystal's structure and ground state.", "In our tests on oxides, the gap in r²SCAN with a U missed measured ones by 0.5 eV on average, and was about as often too wide as too narrow.", "r²SCAN+U can choose the wrong magnetic order, or give one to a crystal that really has none."], "caution": "The crystal's structure or ground state is in some doubt; see the notes after the results.", "values": {"conductivity_W_per_m_K": 9.5, "conductivity_by_axis_W_per_m_K": {"a": 7.8, "b": 8.5, "c": 12}, "principal_conductivities_W_per_m_K": [7.7, 8.5, 12], "isotopically_pure_conductivity_W_per_m_K": 9.5, "conductivity_in_100_nm_grains_W_per_m_K": 6.2, "conductivity_by_axis_within_one_100_nm_grain_W_per_m_K": {"a": 5.0, "b": 4.9, "c": 8.9}, "frequency_below_which_heat_is_carried_in_100_nm_grains_cm-1": {"50%": 119, "90%": 349}, "percent_of_heat_by_the_lowest_three_branches_in_100_nm_grains": 54, "lattice_thermal_diffusivity_mm2_per_s": 3.7, "isochoric_heat_capacity_MJ_per_m3_K": 2.59, "heat_carriers": {"median_free_path_nm": 42, "median_speed_km_per_s": 4.2, "median_lifetime_ps": 9.8, "percent_of_heat_capacity_that_carries_half_the_heat": 0.69}, "frequency_below_which_heat_is_carried_cm-1": {"50%": 83, "90%": 292}, "percent_of_heat_by_frequency_cm-1": {"0 to 50": 21, "50 to 100": 39, "100 to 150": 11, "150 to 200": 10, "200 to 250": 6, "250 to 300": 3, "300 to 350": 3, "350 to 400": 1, "over 400": 5}, "percent_of_heat_by_branch": {"1": 25, "2": 27, "3": 17, "4": 2, "5": 2, "6": 2, "7 to 60": 24}, "modes_that_carry_the_most_heat": [{"branch": 3, "at": "q = (0, 1/5, 0)", "equivalent_wavevectors": 2, "frequency_cm-1": 60, "speed_km_per_s": 7.7, "lifetime_ps": 30, "percent_of_heat": 3.8}, {"branch": 3, "at": "q = (1/5, 0, 0)", "equivalent_wavevectors": 2, "frequency_cm-1": 58, "speed_km_per_s": 7.8, "lifetime_ps": 25, "percent_of_heat": 2.9}, {"branch": 1, "at": "q = (0, 1/5, 0)", "equivalent_wavevectors": 2, "frequency_cm-1": 33, "speed_km_per_s": 4.0, "lifetime_ps": 78, "percent_of_heat": 2.7}, {"branch": 2, "at": "q = (0, 0, 1/7)", "equivalent_wavevectors": 2, "frequency_cm-1": 44, "speed_km_per_s": 4.5, "lifetime_ps": 51, "percent_of_heat": 2.7}, {"branch": 1, "at": "q = (1/5, 1/5, 0)", "equivalent_wavevectors": 4, "frequency_cm-1": 45, "speed_km_per_s": 4.2, "lifetime_ps": 39, "percent_of_heat": 2.6}, {"branch": 1, "at": "q = (1/5, 0, 0)", "equivalent_wavevectors": 2, "frequency_cm-1": 31, "speed_km_per_s": 4.9, "lifetime_ps": 53, "percent_of_heat": 2.5}, {"branch": 2, "at": "q = (1/5, 1/5, 0)", "equivalent_wavevectors": 4, "frequency_cm-1": 46, "speed_km_per_s": 4.3, "lifetime_ps": 35, "percent_of_heat": 2.4}, {"branch": 2, "at": "q = (1/5, 0, −1/7)", "equivalent_wavevectors": 2, "frequency_cm-1": 52, "speed_km_per_s": 5.2, "lifetime_ps": 36, "percent_of_heat": 2.3}], "heat_capacity_weighted_anharmonic_linewidth_percent_of_frequency": 1.2, "cubic_forces_at_classical_thermal_displacements_percent_of_harmonic": 13, "four_phonon_percent_of_heat_carrying_phonons_scattering": 11, "tunnelling_percent_of_conductivity": 5}, "structure": {"cell": {"a": 9.593, "b": 8.714, "c": 5.28, "beta": 107.68}, "sites": [["Na", "4e", 0, 0.2006, 0.25], ["Cr", "4e", 0, 0.5924, 0.25], ["Si", "8f", 0.2072, 0.0916, 0.7648], ["O", "8f", 0.114, 0.4201, 0.1375], ["O", "8f", 0.1393, 0.2589, 0.6944], ["O", "8f", 0.1467, 0.0097, 0.9899]], "relaxed_in": "r²SCAN+U (U = 1 eV on Cr)", "starting_structure": "a measured one from the Crystallography Open Database"}, "ground_state": {"method": "r²SCAN+U", "program": "dft", "energy_above_hull_meV_per_atom": 0, "magnetic_order": "ferromagnetic", "kind_of_order_is_decided_in_this_method": false}, "notes_on_the_results": {"notes": ["The direction of the lowest principal value lies 7° from the normal to b and c.", "The conductivity would be 14% higher without four-phonon scattering, and unchanged in the relaxation-time approximation.", "Our own correction for the longest sound waves, which phono3py's mesh samples poorly, gives 16% of the conductivity.", "The grains' walls are taken to scatter every phonon. The conductivity in grains includes 0.52 W/(m K) of tunnelling, which was calculated again with the walls' scattering added to the modes' widths. The values by axis within one grain include tunnelling.", "Tunnelling isn't calculated again for the mean values without four-phonon scattering and with one isotope of each element, but is held at 0.52 W/(m K).", "By the fitted force constants, the lowest optical mode at Γ is 120 cm⁻¹, moving the atoms mostly along a, with 85% of its kinetic energy on Na; and the lowest mode of the waves that double the cell, at the zone-boundary point q = (1, 0, 0), is 76 cm⁻¹, with 51% of its kinetic energy on O (38% on O3 and 11% on O1), 23% on Na, 16% on Si and 10% on Cr. A mode can be low because its atoms are heavy, so these shares needn't show which atom is held most loosely.", "A separate calculation of its harmonic spectrum, by frozen waves, found no imaginary mode at its own wavevectors.", "The remaining notes are on the crystal's structure and ground state.", "The magnetic order is undecided, since the lowest states are too close to rank with confidence.", "The gap depends on the order: in r²SCAN+U and on the same k-points, another state, with opposed spins and no net moment, has a gap that is 0.12 eV wider."]}, "run_times": {"this_property": ["Drawing of randomly displaced supercells: 2 s on 4 vCPUs (AMD EPYC).", "r²SCAN+U single point, 74 runs (spin-polarised): from 8 s (60 atoms, 6 k-points) to 59 s (100 atoms, 6 k-points) on 16 vCPUs, summing to 25 min.", "PBEsol+U single point (20 atoms, 45 k-points, spin-polarised): 13 s on 4 vCPUs (AMD EPYC).", "PBEsol+U single point (20 atoms, 175 k-points, spin-polarised): 10 s on 16 vCPUs (AMD EPYC).", "PBEsol+U relaxation (20 atoms, 45 k-points, spin-polarised, 5 steps): 10 s on 16 vCPUs (AMD EPYC).", "PBEsol+U single point with band energies, 3 runs (20 atoms, 175 k-points, spin-polarised): from 9 s (bands at 17 k-points) to 21 s (bands at 107 k-points) on 16 vCPUs (AMD EPYC), summing to 50 s.", "PBEsol+U DFPT permittivity and Born charges with their ground state (20 atoms, 75 k-points, further k-points of its own for the field's response, spin-polarised): 36 s on 16 vCPUs (AMD EPYC).", "phono3py and FourPhonon, phonon Boltzmann transport with three-phonon scattering and randomly sampled four-phonon processes, after a fit of force constants to given forces (20 atoms, 350 three-phonon q-points): 6.5 min on 16 vCPUs (AMD EPYC).", "Together these used 8.8 vCPU-hours."]}}